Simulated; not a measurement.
{"formula": "FeO2H", "space_group": "Cmcm", "property": "magnetocrystalline anisotropy and orbital moments", "method": {"name": "r²SCAN with spin–orbit coupling, in the projected form, by second variation", "program": "dft", "known_error": "On insulators with first-row d³ or high-spin d⁵ ions in our tests, it missed the measured anisotropy by up to 0.35 meV per magnetic atom. On eight of those in the DFT code, second variation missed by up to 0.13 meV, which was half of that crystal's measured value, and gave the wrong sign for one with a tiny anisotropy. r²SCAN has no unique form for spins that can tilt. On 60 random magnets with small cells, in the DFT code but with older PAW data and coarser k-meshes, the spin–orbit part in its multicollinear form, which we trust less, differed from the projected form's by a median of 21%, and had the other sign for 6. In the projected form, second variation came within 10% of self-consistent runs for 56 of the 58 of those that had both."}, "notes": ["These values belong to the calculated collinear order, which may well not be the real one, and another order would have others.", "The anisotropy is for 0 K, and includes the dipolar energy. We haven't tested the orbital moments against measurements.", "An element's sites are numbered as they come in the structure.", "The remaining notes are on the crystal's structure and ground state.", "A real form can lie above another if it is made at high pressure or temperature. DFT can also misrank two forms, as r²SCAN puts rutile above anatase, and hcp Co above bcc.", "In our tests on oxides, the gap in r²SCAN with a U missed measured ones by 0.5 eV on average, and was about as often too wide as too narrow.", "r²SCAN+U can choose the wrong magnetic order, or give one to a crystal that really has none."], "structure": {"cell": {"a": 3.066, "b": 11.876, "c": 3.866}, "sites": [["Fe", "4c", 0, 0.3275, 0.25], ["O", "4c", 0, 0.7073, 0.25], ["O", "4c", 0, 0.9389, 0.25], ["H", "4a", 0, 0, 0]], "relaxed_in": "r²SCAN+U (U = 2.5 eV on Fe)", "starting_structure": "a calculated one from the Materials Project"}, "values": {"anisotropy_constant_MJ_per_m3": 0.62, "anisotropy_energy_meV_per_magnetic_atom": 0.14, "easy_axis": "a", "hard_axis": "[0 0.07 1]", "direction_is_clear_of_the_known_error": false, "orbital_moments_μB": {"spins along a": {"Fe": 0.017}, "spins along [0 3 −2]": {"Fe": 0.017}}}, "measured": ["Measured on FeO(OH) (α (goethite), Pnma): magnetic anisotropy constant 0.06 MJ/m³."], "ground_state": {"method": "r²SCAN+U", "program": "dft", "energy_above_hull_meV_per_atom": 60, "magnetic_order": "antiferromagnetic"}, "notes_on_the_results": {"notes": ["In the calculated order, spins are opposed in 1/3 of the Fe–Fe pairs at 3.07 Å and in all at 3.87 Å. The real crystal's pattern can be another.", "Spin–orbit coupling is added to the collinear state by second variation. In r²SCAN the spin moments within atomic spheres are Fe ±3.85, O1 ±0.18, O2 ±0.12 μB. This calculation leaves out the U, so its moments and gap differ from the ground state's. Without spin–orbit coupling, and on a rough k-mesh, the gap is about 1.4 eV.", "The easiest direction comes out as a. Spins along [0 3 −2] cost 0.136 meV per magnetic atom more, and along [0 0.07 1], the hardest, 0.367. The barrier between the first two is K = 0.62 MJ/m³. In our tests on insulators semilocal functionals have missed by as much as this K, so which direction is easiest is in some doubt. The order has less symmetry than the crystal, and these directions are for one of its domains.", "In meV per magnetic atom, the energy along [0 3 −2] less that along a is made of +0.073 from spin–orbit coupling in second variation and +0.062 from the dipolar fields between the atoms (without a sample's shape). Half the change in each element's spin–orbit energy is Fe +0.078, O −0.004, H +0.000. That splits what two elements cause together equally between them, and would add up to the first part if second order were exact.", "Orbital moments are means over a site's atoms, projected on orthogonalised (Löwdin) atomic orbitals, in second variation, and positive where parallel to the atom's spin.", "The dipolar part is summed over the spin density of the run without spin–orbit coupling. It leaves out each atom's field on itself, taking an atom to be all the points that lie nearest to it. With touching spheres as the atoms, it would be +0.059 meV per magnetic atom, in place of +0.062.", "In its projected form, r²SCAN sees the spin density only along the direction that is being tested, so a tilt of the spins away from that direction has no exchange field.", "The finest k-mesh has 648 points, with a smearing of 0.05 eV. The directions are compared by their free energies at that smearing. The PAW data and the cutoff, of 594 eV, are the defaults of the DFT code.", "The remaining notes are on the crystal's structure and ground state.", "The crystal lies 60 meV per atom above another structure of this formula, a measured one (COD 2211652) in space group Pnma."]}, "run_times": {"this_property": ["r²SCAN single point (16 atoms, 81 k-points, spin-polarised): 9 s on 4 vCPUs (Intel Xeon).", "NumPy and SciPy, dipolar sum over the spin density: 6 s on 4 vCPUs (Intel Xeon).", "r²SCAN single point with force-theorem magnetic anisotropy, continued from the converged state (16 atoms, 81 k-points, 648-point k-mesh for the non-self-consistent bands, spin-polarised): 2.1 min on 4 vCPUs (Intel Xeon).", "Together these used 9.6 vCPU-minutes."]}}